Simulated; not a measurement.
{"formula": "Cs2Rb2RhO4", "space_group": "C2/m", "property": "effective masses", "method": {"name": "r²SCAN without spin–orbit coupling or phonons, as the bare bands' conductivity masses, averaged over each edge's carriers at 300 K", "program": "The DFT code and BoltzTraP2 26.3.1"}, "notes": ["A carrier's mass is the harmonic mean over directions.", "The distance to the next band is the least at one k-point, among the states within 0.1 eV of the edge.", "The moments are held in their order, which a real crystal may have lost at 300 K. Another order, even of nearly the same energy, can halve or double a heavy mass.", "Values are capped at 50 mₑ. A heavier mass is only rough, and the interpolation's noise can make it far too light.", "The remaining notes are on the crystal's structure and ground state.", "r²SCAN can choose the wrong magnetic order, or give one to a crystal that really has none."], "caution": "Some of these results are doubtful; see the notes after them.", "structure": {"cell": {"a": 9.718, "b": 6.6, "c": 6.653, "beta": 104.42}, "sites": [["Cs", "4i", 0.1915, 0, 0.5905], ["Rb", "4i", 0.374, 0, 0.1306], ["Rh", "2a", 0, 0, 0], ["O", "8j", 0.0992, 0.2049, 0.1842]], "relaxed_in": "r²SCAN", "starting_structure": "a calculated one, made by putting other elements into a structure from the Materials Project or the Crystallography Open Database and relaxing it with the learned potential PET-OMat"}, "values": {"electron_mass_mₑ": 7.2, "electron_masses_by_direction_mₑ": {"along b": 4.2, "along c": 5.8, "normal to the bc plane": "over 50"}, "electron_density_of_states_mass_mₑ": 6.9, "effective_density_of_conduction_states_at_300_K_per_cm3": 4.5e+20, "distance_to_the_next_conduction_band_of_its_spin_eV": 0.0, "hole_mass_mₑ": 20, "hole_masses_by_direction_mₑ": {"along b": 11, "at 12° from [101]": 22, "at 10° from [10−1]": "over 50"}, "hole_density_of_states_mass_mₑ": 12, "effective_density_of_valence_states_at_300_K_per_cm3": 1e+21, "distance_to_the_next_valence_band_of_its_spin_eV": 0.15}, "ground_state": {"method": "r²SCAN", "program": "dft", "energy_above_hull_meV_per_atom": 3, "magnetic_order": "antiferromagnetic"}, "notes_on_the_results": {"notes": ["Electrons: 4.20 mₑ along b, 5.76 along c and 210 normal to the bc plane, with a harmonic mean of 7.21. Their density-of-states mass, with all bands and valleys, is 6.90 mₑ. At the edge's own wavevector, the next band of its spin lies 0.11 eV higher. Among the states within 0.1 eV of the edge, that vertical distance falls to zero.", "Holes: 10.8 mₑ along b, 22.3 at 12° from [101] and 93 at 10° from [10−1], with a harmonic mean of 20.2. Their density-of-states mass, with all bands and valleys, is 11.8 mₑ. At the edge's own wavevector, the next band of its spin lies 0.37 eV lower. Among the states within 0.1 eV of the edge, that vertical distance falls to about 0.15 eV.", "HSE06 puts a band edge in another valley, so the masses may differ from these.", "The gap of these bands, 1.15 eV, is well under HSE06's, 2.45, so their edges may be other states than the real ones, or have other shapes.", "The magnetic cell is twice as large as the crystal's primitive cell. That folds the bands, so the next band can be the same one, brought from another wavevector.", "The remaining notes are on the crystal's structure and ground state.", "Without a U, the gap in r²SCAN of a compound with moments on an open d shell can be several times too narrow.", "The ground state leaves out spin–orbit coupling, which is strong on Rh, and can change or remove the moments, and with them the order and any gap."], "on_the_method": {"known_error": "We have no test on magnets or on bands as narrow as its electrons' and holes', whose masses depend strongly on the functional, and whose real carriers often hop as small polarons."}}, "run_times": {"this_property": ["r²SCAN single point with band energies, 4 runs (18 atoms, 96 k-points, spin-polarised): from 24 s (bands at 48 k-points) to 68 s (bands at 161 k-points) on 16 vCPUs (Intel Xeon), summing to 3.4 min.", "BoltzTraP2, band interpolation and Boltzmann transport (18 atoms, 14 bands, 177 irreducible k-points): 8 s on 4 vCPUs (Intel Xeon).", "Together these used 54 vCPU-minutes."]}}